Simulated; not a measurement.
{"formula": "Cu2Ga2Te3S", "space_group": "C2", "property": "point defect", "of": {"defect": "N on S's site"}, "method": {"name": "r²SCAN+rVV10 supercell at one k-point, searched from several starting structures in PBEsol, corrected for its size, and set against HSE06's band edges", "program": "VASP 6.6.1, with our DFT code for the band edges and the permittivity, and pydefect 0.10.1 for the correction", "known_error": "Twenty-four acceptors' levels were 0.26 eV from measured ones on average, and mostly too deep; formation energies were 0.5 eV off for Schottky and Frenkel pairs, nearly all in halides, and a like calculation of neutral oxygen vacancies was 0.8 eV off."}, "notes": ["Charges from +1 to −1 were calculated, in a supercell of 48 atoms whose images lie 10.9 Å apart. There, at one mean-value k-point, away from Γ, VASP relaxed eleven defect structures with PBEsol, and then, with r²SCAN+rVV10, the best at each charge that the defect held. A relaxation stops, often at its first step in the second functional, once it is predicted to gain under 4 meV more in the first or 8 meV in the second, and that gain is counted. One that runs out of steps may have up to 50 meV left. The size correction (after Kumagai and Oba) uses a static permittivity of 12.4 to 13.4 by axis.", "N₂ is taken as no richer than at 1000 K and 1 bar, and all else is at 0 K.", "Only the nearest neighbours are listed, so longer bonds may be left out.", "The remaining notes are on the crystal's structure and ground state.", "r²SCAN+rVV10 puts Cu's and Ag's filled d levels too high, so such a compound's gap is typically 0.6 to 1.1 eV too narrow, and can close."], "caution": "Some of these results are doubtful; see the notes after them.", "structure": {"cell": {"a": 12.885, "b": 5.837, "c": 5.816, "beta": 116.17}, "sites": [["Cu", "4c", 0.113, 0, 0.8357], ["Ga", "4c", 0.1194, 0.4545, 0.3866], ["Te", "2a", 0, 0.7312, 0], ["Te", "4c", 0.2495, 0.7221, 0.7656], ["S", "2b", 0, 0.2252, 0.5]], "relaxed_in": "r²SCAN+rVV10", "starting_structure": "a calculated one, made by putting other elements into a structure from the Materials Project or the Crystallography Open Database and relaxing it with the learned potential PET-OMat"}, "values": {"host_band_gap_eV": 1.48, "stable_charges": [0, -1], "transition_levels": [{"charges": "0/-1", "above_valence_band_eV": 0.04, "below_conduction_band_eV": 1.44, "kind": "shallow acceptor"}], "formation_energy_with_fermi_level_at_valence_band_top_eV": {"0": 2.14, "-1": 2.17}, "formation_energy_with_fermi_level_in_mid_gap_eV": 1.44, "growth_for_these_energies": {"favours_the_defect": "most", "chemical_potentials_from_elements_at_0_K_eV": {"N": -1.03, "S": -1.22}, "in_equilibrium_with": ["the phases into which the crystal would decompose, in its place", "N₂ gas at 1000 K and 1 bar", "solid CuGaS₂ from the Materials Project", "solid CuGaTe₂ from the Materials Project", "solid Cu₃Ga from the Materials Project", "solid GaTe from the Materials Project"]}}, "ground_state": {"method": "r²SCAN+rVV10", "program": "our DFT code", "energy_above_hull_meV_per_atom": 29, "magnetic_order": "none"}, "notes_on_the_results": {"notes": ["Aligned by the mean electrostatic potential, HSE06's valence-band top lies 0.46 eV below r²SCAN+rVV10's, and its conduction-band bottom 0.20 eV above r²SCAN+rVV10's, whose gap is 0.81 eV with the supercell's settings. These values leave out spin–orbit coupling, which narrows the ground state's gap by 0.09 eV. Unless it is said below, a deep level stays put while those edges move, so its depth changes by that edge's shift.", "The level (0/−1) is shallow: no deeper state of its hole was found by a search that began in PBEsol, and a hydrogen-like model with a calculated band mass of 0.44 free-electron masses binds it by roughly 0.036 eV.", "At a charge of −1, it has 2 Ga at 1.91 Å and 2 Cu at 1.97 Å, where S had 2 Cu at 2.27 Å and 2 Ga at 2.34 Å.", "These energies put the crystal 29 meV per atom above its competing phases of other formulas, which is within the functional's error, so it is taken as level with them, which narrows the chemical potentials' range or fixes them.", "With the Fermi level at the valence-band top, the formation energy is 7.87 eV at a charge of +1. By these runs that charge is never stable, and in a larger cell the defect may not keep it."]}, "run_times": {"this_property": ["Our DFT code, r²SCAN single point, 2 runs (8 atoms): 10 s (48 k-points) and 20 s (200 k-points) on 4 vCPUs (AMD EPYC).", "Our DFT code, r²SCAN single point with band energies, 2 runs (8 atoms): 8 s (5×5×5 k-mesh, bands at 4 k-points) and 17 s (135 k-points, bands at 179 k-points) on 16 vCPUs.", "Our DFT code, r²SCAN single point with band energies (8 atoms, 135 k-points, bands at 5 k-points): 18 s on 4 vCPUs (AMD EPYC).", "Our DFT code, HSE06 single point with band energies (8 atoms, 75 k-points, bands at 2 k-points): 91 s on 16 vCPUs (AMD EPYC).", "Our DFT code, r²SCAN DFPT Γ-point phonons, permittivity and Born charges with their ground state (8 atoms, 135 k-points, 320-point k-mesh for the density and further k-points of its own for the field's response): 5.6 min on 4 vCPUs (AMD EPYC 9R45).", "pydefect, finite-size charge corrections, 11 runs: 1 to 2 s each on 4 vCPUs, summing to 21 s.", "Its runs, timed or not, include those on the perfect crystal, and any on an element, but not those behind its hull of competing phases."]}}